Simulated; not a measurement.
{"formula": "Ag7PS6", "space_group": "P2_13", "property": "point defect", "of": {"defect": "interstitial H"}, "method": {"name": "HSE06 supercell at one k-point, with the atoms held where r²SCAN left them after a search in PBEsol, and corrected for its size", "program": "VASP 6.6.1, with our DFT code for the band gap and the permittivities, and pydefect 0.10.1 for the correction"}, "notes": ["Charges from +1 to −1 were calculated, in a supercell of 56 atoms whose images lie 10.4 Å apart. There, at one mean-value k-point, away from Γ, VASP relaxed twelve defect structures with PBEsol, and then, with r²SCAN, the best at each charge that the defect held. A relaxation stops, often at its first step in the second functional, once it is predicted to gain under 4 meV more in the first or 8 meV in the second, and that gain is counted. One that runs out of steps may have up to 50 meV left. The size correction (after Kumagai and Oba) uses a static permittivity of 15.8.", "Only its likeliest places were calculated, so a lower one may have been missed. Only the nearest neighbours are listed, so longer bonds may be left out.", "The remaining notes are on the crystal's structure and ground state.", "r²SCAN puts Cu's and Ag's filled d levels too high, so such a compound's gap is typically 0.6 to 1.1 eV too narrow, and can close."], "caution": "Some of these results are doubtful; see the notes after them.", "structure": {"cell": {"a": 10.433}, "sites": [["Ag", "4a", 0.0983, 0.0983, 0.0983], ["Ag", "12b", 0.016, 0.3499, 0.3226], ["Ag", "12b", 0.0265, 0.762, 0.7608], ["P", "4a", 0.4982, 0.4982, 0.4982], ["S", "4a", 0.2317, 0.2317, 0.2317], ["S", "4a", 0.6132, 0.6132, 0.6132], ["S", "4a", 0.9655, 0.9655, 0.9655], ["S", "12b", 0.1065, 0.6219, 0.1153]], "relaxed_in": "r²SCAN", "starting_structure": "a calculated one from the Materials Project"}, "values": {"host_band_gap_eV": 1.97, "stable_charges": [1, -1], "transition_levels": [{"charges": "+1/-1", "above_valence_band_eV": 1.55, "below_conduction_band_eV": 0.42}]}, "ground_state": {"method": "r²SCAN", "program": "our DFT code", "energy_above_hull_meV_per_atom": 0, "magnetic_order": "none"}, "notes_on_the_results": {"notes": ["VASP then ran HSE06 on three of the defect's structures and on the perfect cell, with the atoms held. Those are the states that were stable in r²SCAN or might become so, and the hybrid hasn't tested any other charge. The valence-band top is the perfect cell's highest level, moved by r²SCAN's step from its k-point to the true top, and the gap of 2.0 eV is HSE06's by our DFT code.", "As the Fermi level rises through the gap, the defect's charge goes from +1 to −1. (+1/−1) lies 1.55 eV above the valence-band top and 0.42 eV below the conduction-band bottom. It takes more than one electron at once (negative U), and there the charge 0 lies 0.40 eV higher by a hydrogen-like estimate.", "Counting from the valence-band top, the study from r²SCAN's energies, in the same gap, has (+1/−1) at 1.48 eV.", "At a charge of +1, it has 1 S at 1.37 Å, and one Ag atom has moved 1.2 Å off its site. At a charge of −1, it has 1 S at 1.37 Å, and one S atom has moved 0.9 Å towards it.", "At a charge of −1 at least one starting structure didn't settle, or rearranged the whole cell, and is left out."], "on_the_method": {"known_error": "This sort of defect wasn't checked systematically, but donors' levels deeper than 0.1 eV were 0.3 eV from measured ones on average, and anion vacancies' 0.5 eV."}}, "run_times": {"this_property": ["Our DFT code, r²SCAN single point (56 atoms, 3×3×3 k-mesh): 22 s on 16 vCPUs (AMD EPYC).", "Our DFT code, HSE06 single point with band energies (56 atoms, 4 k-points, bands at 2 k-points): 5.5 min on 32 vCPUs (AMD EPYC).", "Our DFT code, r²SCAN single point with band energies (56 atoms, 3×3×3 k-mesh, bands at 4 k-points): 27 s on 16 vCPUs (AMD EPYC).", "Our DFT code, r²SCAN DFPT Γ-point phonons, permittivity and Born charges with their ground state (56 atoms, 3×3×3 k-mesh, further k-points of its own for the field's response): 13 min on 16 vCPUs (AMD EPYC).", "Our DFT code, r²SCAN DFPT Γ-point phonons with their ground state (56 atoms, 5×5×5 k-mesh): 32 min on 16 vCPUs (AMD EPYC).", "pydefect, finite-size charge corrections, 14 runs: 2 to 3 s each on 4 vCPUs, summing to 32 s.", "Its runs, timed or not, include those on the perfect crystal, and the semilocal search for the defect's structures."]}}